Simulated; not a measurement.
{"fragment": "Ta(CH2)(CH3)2Cl2", "formula": "TaC3H8Cl2", "face": "Al₃Ta(110)", "about": "Part of a network of reactions for the thermal atomic layer deposition of Al3Ta on itself. The slab was cut from the crystal at rev-vdW-DF2's lattice (a = 3.846, c = 8.550 Å), and is 8.1 Å thick, with its lowest 57% of atoms held and Al outermost. In rev-vdW-DF2 it had the lowest surface energy of 23 endings of 9 low-index faces that aren't polar, each in its smallest cell, at chemical potentials midway between those of the film's equilibria with its two neighbouring solids. In rev-vdW-DF2's tests of this slab with Cl, CO and an adatom, a finer k-mesh than the energies' moved an energy of adsorption by up to 0.01 eV (0.7%), a wider cell (where the site was the same) by 0.01 eV (0.6%), and more held layers by 0.04 eV (2.3%), where the percentages are of those energies' mean size.", "method": "Plane-wave PAW DFT. rev-vdW-DF2 made the structures and vibrations, from starts that learned potentials proposed, and r²SCAN+rVV10, optB88-vdW and RPBE are single points on those structures. optB88-vdW is close kin to rev-vdW-DF2, so their agreement shows little, and RPBE has no dispersion, so it binds large fragments too weakly. A star marks what is adsorbed. Each fragment is alone in its cell on a clean face, where a film that grows is crowded and rough. Energies are electronic, with no zero-point energy unless they say so. The slab is Al66Ta18, with its lowest 48 atoms held, in a cell of 1.40 nm² by 25 Å, with a dipole correction. Its k-mesh is 2×2 shifted for structures and 3×3 for energies, which are extrapolated from a Gaussian smearing of 0.2 eV. Each energy had a search for lower electronic states. rev-vdW-DF2's also tested for a magnet, and the other methods have spin only where it found one. Free molecules and solids were relaxed in rev-vdW-DF2 too, in cells and meshes of their own, and each method has one cutoff for them and the slab. Atoms count as bonded within 1.22 times the sum of their covalent radii plus 0.1 Å, and hollows of different stacking aren't told apart. Wavenumbers are with the slab held still, so by the reduced mass the stretch of a bond to one of its atoms is too low, by up to about half where that atom is much the lighter.", "search": "The learned potential PET-MAD relaxed 112 starts, which were made by docking it at random sites. It then tried 96 changes to the lowest. Another learned potential relaxed 144 more starts. DFT relaxed 5 of the proposed structures.", "known_errors": ["Against 9 binding energies of H, O and small molecules on Ru, Rh and Ir, derived from measurements, the mean absolute error was 0.33 eV (29% of the mean size) in rev-vdW-DF2, 0.49 (43%) in r²SCAN+rVV10, 0.33 (29%) in optB88-vdW and 0.29 (25%) in RPBE. In rev-vdW-DF2, all of them were too strong. RPBE's error is mostly that of NH₃ and two alkanes, which it binds too weakly or not at all. In rev-vdW-DF2, 7 differences between them of over 0.2 eV (0.61 on average) were 25% off, and 100% had the right sign. So rev-vdW-DF2 missed our pass mark (0.2 eV and 25%, with differences under 50% off and 85% right in sign). Trends between faces are barely tested. No measured case had a halogen, a precursor or a large ligand, or was on Mo or a compound.", "In all 26 whole reactions that were checked against tabulated enthalpies (of metal halides, carbonyls and RuO₄), all four methods put the way from the gaseous precursor to the film too far uphill, by a mean 1.6 to 1.9 eV a molecule (47% to 57% of the mean size). Their spread doesn't show this error, and how it's shared among the steps is unknown.", "A random 75 early fragments were searched again, about three times as hard and from another seed. In rev-vdW-DF2 that found a state over 0.1 eV lower (3% of a mean formation energy) in 6 of them, by at most 0.8 eV. The larger ones among them had had about 50 to 65 starts on PET-MAD, where later ones have 112."], "first_starts_that_became_something_else_on_PET-MAD": {"Ta(CH2)(CH3)2Cl* + Cl*": 23, "Ta(CH3)2Cl2* + CH2*": 3, "Ta(CH2)(CH3)Cl2* + CH3*": 3, "Ta(CH2)(CH3)2* + 2 Cl*": 2, "others": 2}, "formation_energy_eV": {"reaction": "Ta(solid) + 3 CH4(g) + 2 HCl(g) → Ta(CH2)(CH3)2Cl2* + 3 H2(g)", "rev-vdW-DF2": -0.46, "r²SCAN+rVV10": -0.6, "optB88-vdW": -0.74, "RPBE": 1.14, "range": "1.88 eV, 256% of their mean size (0.28 eV without RPBE)", "signs": "differ, but only by RPBE's"}, "in_rev-vdW-DF2": {"bonded": "Ta to 4 Al and 1 Ta; C to 1 Al (×2); Cl to 1 Al (×2)", "bonds_to_the_slab_Å": {"Ta1–Al(s)": [2.86, 2.88, 3.23, 3.33], "Ta1–Ta(s)": [3.07], "C2–Al(s)": [2.11], "C5–Al(s)": [2.18], "Cl13–Al(s)": [2.33], "Cl14–Al(s)": [2.27]}, "own_bonds_Å": {"Ta1–C2": 2.06, "Ta1–C5": 2.38, "Ta1–C9": 2.24, "Ta1–Cl13": 2.57, "Ta1–Cl14": 2.77}, "bader_charge_e": -1.95, "bader_charges_e": {"Ta1": 1.7, "C2": -1.04, "C5": -0.71, "C9": -0.38, "Cl13": -0.76, "Cl14": -0.8}, "work_function_eV": {"clean": 4.01, "with_it": 4.39}, "d_band_centre_of_the_bonded_atoms_when_clean_eV": 0.47, "largest_move_of_a_slab_atom_Å": 0.16, "poses_and_their_eV_above_it_on_the_structures_mesh": [["Ta to 4 Al and 1 Ta; C to 1 Al (×2); Cl to 1 Al (×2)", 0.0], ["Ta to 4 Al and 1 Ta; C to 2 Al; C to 1 Al; Cl to 1 Al (×2)", 0.09], ["Ta to 4 Al and 1 Ta; C to 2 Al; C to 1 Al; H to 1 Al; Cl to 1 Al (×2)", 0.11], ["Ta to 5 Al and 1 Ta; C to 2 Al and 1 Ta; H to 1 Ta; C to 1 Al; Cl to 1 Al (×2)", 0.24]], "structure_Å": "Ta1 0.00 0.00 1.83; C2 -1.73 1.09 2.07; H3 -1.75 1.88 2.84; H4 -2.71 0.59 2.02; C5 1.30 1.93 2.31; H6 2.20 1.62 2.86; H7 0.54 2.23 3.04; H8 1.57 2.92 1.85; C9 0.51 -0.08 4.02; H10 0.21 -1.05 4.43; H11 -0.06 0.70 4.54; H12 1.58 0.06 4.25; Cl13 -1.37 -2.10 2.41; Cl14 1.97 -1.91 2.24; Ta(s) 0.11 -0.30 -1.22; Al(s) 1.50 -2.41 0.08; Al(s) -1.36 1.86 0.13; Al(s) -1.29 -2.41 0.11; Al(s) 1.45 1.81 0.13"}, "run_times": ["a search for a fragment's poses with the learned potential PET-MAD (98 atoms): 908 s on 16 vCPUs (AMD EPYC).", "relaxations with a learned potential, and not DFT (98 atoms): 15 s on one shared H100.", "rev-vdW-DF2 relaxation of a slab, 6 runs (84 to 98 atoms): 35 to 564 s each on 16 vCPUs (AMD EPYC, Intel Xeon).", "rev-vdW-DF2 single point on a slab, with a search for lower electronic states, 4 runs (84 to 98 atoms): 18 to 449 s each on 16 vCPUs (AMD EPYC, Intel Xeon).", "r²SCAN+rVV10 single point on a slab, with a search for lower electronic states, 2 runs (84 to 98 atoms): 126 to 184 s each on 16 vCPUs (AMD EPYC).", "optB88-vdW single point on a slab, with a search for lower electronic states, 2 runs (84 to 98 atoms): 29 to 57 s each on 16 vCPUs (AMD EPYC).", "RPBE single point on a slab, with a search for lower electronic states, 2 runs (84 to 98 atoms): 28 to 190 s each on 16 vCPUs (AMD EPYC, Intel Xeon).", "rev-vdW-DF2 force constants of an adsorbate by finite differences in the DFT code, 3 runs (98 atoms): 430 to 560 s each on 16 vCPUs (AMD EPYC)."]}